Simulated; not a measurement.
{"formula": "La2MoSiO8", "space_group": "P2_1/c", "property": "orbital make-up of the electronic states", "method": {"name": "r²SCAN, with Löwdin's projections of the states", "program": "our DFT code", "known_error": "In our tests on 61 crystals, our DFT code and VASP agreed within 0.05 eV on a centre and 1 point on a share nine times in ten, but another choice of orbitals often changes a share by 10 to 60% of itself, and typically moves a centre by 0.1 eV, or by 0.3 for an early metal's d and 0.7 for a metal's p."}, "notes": ["Our DFT code projects the states on free atoms' orbitals, made orthogonal by Löwdin's method, and our own script averages over energy, so counts and shares are approximate.", "A shell's centre is the mean energy of the middle 80% of its filled states, over all its element's atoms, and its marks are the means around their 10% and 90% points. Its count includes its share of the bonds, so a formally empty shell has one too.", "What a shell has below the lowest energy that is counted, as in the 2s bands of N, O and F, is left out, so its count can be short.", "Energies are from the valence-band top, and states are counted down to −12 eV. A shell may have gaps between its marks, so its centre is a mean and needn't be a level. Weight in a distant band can pull a mark far out, and the centre too.", "The shares of the highest filled and the lowest empty state are means over any states that are degenerate with them. Those within 0.3 eV can differ, since a flatter band nearby can outweigh that state.", "The rest of the states lies in shells that aren't named, such as most elements' outer s, or in no orbital, as between the atoms. Most metals' empty p shells aren't projected on, so their neighbours' counts and shares take in part of that weight.", "The d shell of La is wide enough to take in part of the neighbours' states, so its weight in the filled states can be too high.", "The f shell of La is empty in the free atom, so its count is mixed in from other states, and its weight in the filled states depends much on the projection.", "r²SCAN puts the empty f levels of La too low, so their share of the lowest empty states can be too high.", "The remaining notes are on the crystal's structure and ground state.", "In a wide-gap oxide of Ti, V, Nb, Ta, Mo or W, the gap in r²SCAN is typically 0 to 15% below the measured edge of absorption, by our tests."], "values": {"filled_shells": {"La 5d": {"electrons_per_atom": 1.1, "centre_eV": -2.98, "lower_mark_eV": -5.1, "upper_mark_eV": -1.0}, "La 4f": {"electrons_per_atom": 0.2, "centre_eV": -1.96, "lower_mark_eV": -4.2, "upper_mark_eV": -0.4}, "Mo 4d": {"electrons_per_atom": 3.4, "centre_eV": -4.65, "lower_mark_eV": -5.3, "upper_mark_eV": -3.5}, "Si 3p": {"electrons_per_atom": 0.9, "centre_eV": -3.55, "lower_mark_eV": -4.3, "upper_mark_eV": -2.2}, "O 2p": {"electrons_per_atom": 4.8, "centre_eV": -2.44, "lower_mark_eV": -4.8, "upper_mark_eV": -0.6}}, "shares_within_0.3_eV_of_the_valence_band_top_percent": {"O 2p": 94, "La 5d": 2, "La 4f": 1, "the rest": 2}, "shares_within_0.3_eV_of_the_conduction_band_bottom_percent": {"Mo 4d": 57, "O 2p": 30, "La 5d": 6, "La 4f": 3, "the rest": 4}, "shares_of_the_highest_filled_state_percent": {"O 2p": 95, "La 5d": 1, "La 4f": 1, "the rest": 2}, "shares_of_the_lowest_empty_state_percent": {"Mo 4d": 57, "O 2p": 29, "La 5d": 6, "La 4f": 2, "the rest": 6}}, "structure": {"cell": {"a": 10.349, "b": 11.941, "c": 5.195, "beta": 90.8}, "sites": [["La", "4e", 0.099, 0.1284, 0.0058], ["La", "4e", 0.3361, 0.625, 0.5069], ["Mo", "4e", 0.3787, 0.1296, 0.5006], ["Si", "4e", 0.1268, 0.6165, 0.0102], ["O", "4e", 0.0017, 0.6869, 0.9024], ["O", "4e", 0.0858, 0.5557, 0.2797], ["O", "4e", 0.181, 0.5334, 0.7848], ["O", "4e", 0.2509, 0.6951, 0.0953], ["O", "4e", 0.2577, 0.211, 0.3416], ["O", "4e", 0.3082, 0.0576, 0.7604], ["O", "4e", 0.4513, 0.0439, 0.2629], ["O", "4e", 0.4967, 0.7114, 0.8539]], "relaxed_in": "r²SCAN", "starting_structure": "a calculated one from the Open Quantum Materials Database"}, "ground_state": {"method": "r²SCAN", "program": "our DFT code", "energy_above_hull_meV_per_atom": 0, "magnetic_order": "none"}, "run_times": {"this_property": ["Our DFT code, r²SCAN single point with density of states (48 atoms, 45 k-points, 330-point k-mesh for the density of states): 1.9 min on 16 vCPUs (AMD EPYC)."]}}